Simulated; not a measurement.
{"formula": "Sr2LaIn", "space_group": "P4mm", "property": "magnetic ground state among collinear orders", "method": {"name": "r²SCAN", "program": "dft", "known_error": "On metals with no moment on V to Ni or in an f shell in our tests, it told rightly whether a magnet has a net moment or is an antiferromagnet in 4 of 7, gave moments to 7 of 18 that have no magnetic order, and made weak magnets' moments several times too large. Its competing phases and elements may have used any of our builds. Put on one zero, their energies agreed within 0.13 meV per atom in nine of ten, but about one magnetic run in fifty ended in another state."}, "notes": ["The moments are spins alone, and a site's is that within a sphere whose radius is about 0.4 of its atom's shortest bond.", "A label such as Sr2 counts that element's sites, in the structure's order.", "The polarisation is averaged over about 0.1 eV.", "r²SCAN can give a metal moments that are too large, or that the real one lacks, and can choose the wrong order."], "caution": "Some of these results are doubtful; see the notes after them.", "values": {"magnetic_order": "ferromagnetic", "kind_of_order_is_decided_in_this_method": true, "net_moment_μB_per_formula_unit": 1.08, "magnetisation_T": 0.075, "site_moments_μB": {"Sr2": 0.2, "La": 0.37, "In": -0.1}, "spin_polarisation_at_fermi_level_percent": 50, "list_of_orders": [{"order": "parallel spins", "energy_meV_per_magnetic_atom": 0}, {"order": "spins opposed in half of the La–La pairs at 10.13 Å", "energy_meV_per_magnetic_atom": 6.8}, {"order": "spins opposed in all of the La–La pairs at 10.13 Å", "energy_meV_per_magnetic_atom": 21}, {"order": "no moments", "energy_meV_per_magnetic_atom": 95}]}, "structure": {"cell": {"a": 4.069, "c": 10.128}, "sites": [["Sr", "1a", 0, 0, 0], ["Sr", "1b", 0.5, 0.5, 0.3373], ["La", "1a", 0, 0, 0.6186], ["In", "1b", 0.5, 0.5, 0.7979]], "relaxed_in": "r²SCAN", "starting_structure": "a calculated one from the Alexandria database"}, "ground_state": {"method": "r²SCAN", "program": "dft", "energy_above_hull_meV_per_atom": 109}, "notes_on_the_results": {"notes": ["By their coarse meshes of k-points, the list's energies can be several meV off.", "This is the lowest state found from eight collinear starts. The list's distances and energies, per La, are from rougher runs with fewer k-points, on the structure relaxed from parallel spins. With the two compared states relaxed and with the full k-points, the best other state of short period (spins opposed in all of the pairs at 10.13 Å) lies 7.1 meV per La higher. An order that turns over less often, as with two layers up and two down, or unevenly, as with one spin in four, lies closer to parallel spins, at +5.0 meV per La with the full k-points, but isn't counted as the best other state.", "The best other state, which lay at +21 meV per La in the rougher runs, has relaxed into a structure that differs from the ground state's by a strain of up to 3.8% and shifts of up to 0.06 Å. A start with parallel spins that is relaxed from there reaches no clearly lower form."]}}